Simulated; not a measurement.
{"formula": "Hf3Zn4Al2", "space_group": "C2/m", "property": "plasma frequency and Fermi velocity", "method": {"name": "r²SCAN", "program": "The DFT code and BoltzTraP2 26.3.1", "known_error": "In our tests on 28 metals, its plasma frequencies missed the measured ones by 13% in the median and were mostly too high, most of all in the magnets Fe and FeSn, at 1.7 and 2.6 times the measured."}, "notes": ["BoltzTraP2 interpolated the bands from 2806 irreducible k-points. The sums over the Fermi surface are at 300 K, without spin–orbit coupling. The plasma frequency is Drude's, unscreened. All electrons are taken to have one mean free path λ, which isn't calculated. Correlations that make electrons heavier are left out."], "values": {"plasma_frequency_eV": 3.99, "rms_fermi_velocity_1e5_m_per_s": 5.21, "resistivity_times_mean_free_path_1e-16_ohm_m2": 17.2, "lowest_plasma_frequency_eV": 3.17, "highest_plasma_frequency_eV": 5.15, "resistivity_times_mean_free_path_along_best_axis_1e-16_ohm_m2": 12.0, "resistivity_times_mean_free_path_along_worst_axis_1e-16_ohm_m2": 23.2}, "structure": {"cell": {"a": 9.748, "b": 4.3, "c": 8.083, "beta": 116.94}, "sites": [["Hf", "2a", 0, 0, 0], ["Hf", "4i", 0.3342, 0, 0.332], ["Zn", "4i", 0.0586, 0, 0.3937], ["Zn", "4i", 0.2802, 0, 0.9492], ["Al", "4i", 0.3883, 0, 0.7222]], "relaxed_in": "r²SCAN", "starting_structure": "a calculated one from the Alexandria database"}, "ground_state": {"method": "r²SCAN", "program": "dft", "energy_above_hull_meV_per_atom": 11, "magnetic_order": "none"}, "notes_on_the_results": {"notes": ["The plasma frequency is 5.15 eV along [101], 3.35 at 11° from [10−1] and 3.17 along b, with a root mean square of 3.99. On their own k-mesh, these sums have 0.38 states per eV and atom at the Fermi level.", "The resistivity times λ is 12.0 × 10⁻¹⁶ Ω m² along [101], 21.0 at 11° from [10−1] and 23.2 along b, with a harmonic mean of 17.2."]}, "run_times": {"this_property": ["r²SCAN single point with band energies, 8 runs (9 atoms, 288 k-points): from 10 s (bands at 134 k-points) to 30 s (bands at 1,403 k-points) on 16 vCPUs (AMD EPYC), summing to 2.6 min.", "BoltzTraP2, band interpolation and Boltzmann transport, 4 runs (9 atoms, 5 bands): from 5 s (134 irreducible k-points) to 56 s (2,806 irreducible k-points) on 4 vCPUs, summing to 77 s.", "Together these used 47 vCPU-minutes."]}}